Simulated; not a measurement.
{"formula": "LiAc2SbS6", "space_group": "P2_1/c", "property": "orbital make-up of the electronic states", "method": {"name": "r²SCAN, with Löwdin's projections of the states", "program": "our DFT code", "known_error": "In our tests on 61 crystals, our DFT code and VASP agreed within 0.05 eV on a centre and 1 point on a share nine times in ten, but another choice of orbitals often changes a share by 10 to 60% of itself, and typically moves a centre by 0.1 eV, or by 0.3 for an early metal's d and 0.7 for a metal's p."}, "notes": ["Our DFT code projects the states on free atoms' orbitals, made orthogonal by Löwdin's method, and our own script averages over energy, so counts and shares are approximate.", "A shell's centre is the mean energy of the middle 80% of its filled states, over all its element's atoms, and its marks are the means around their 10% and 90% points. Its count includes its share of the bonds, so a formally empty shell has one too.", "Energies are from the valence-band top, and states are counted down to −12 eV, or −17 for Ac 6d, Sb 5s, Sb 5p and S 3p. A shell may have gaps between its marks, so its centre is a mean and needn't be a level. Weight in a distant band can pull a mark far out, and the centre too.", "The shares of the highest filled and the lowest empty state are means over any states that are degenerate with them. Those within 0.3 eV can differ, since a flatter band nearby can outweigh that state.", "The rest of the states lies in shells that aren't named, such as most elements' outer s, or in no orbital, as between the atoms. Most metals' empty p shells aren't projected on, so their neighbours' counts and shares take in part of that weight.", "The d shell of Ac is wide enough to take in part of the neighbours' states, so its weight in the filled states can be too high.", "The f shell of Ac is empty in the free atom, so its count is mixed in from other states, and its weight in the filled states depends much on the projection.", "r²SCAN puts the empty f levels of Ac too low, so their share of the lowest empty states can be too high.", "These states are calculated without spin–orbit coupling, which would split Sb 5p.", "The remaining notes are on the crystal's structure and ground state.", "The gap in r²SCAN is typically 20 to 30% too narrow, by our tests."], "values": {"filled_shells": {"Ac 6d": {"electrons_per_atom": 1.7, "centre_eV": null, "lower_mark_eV": null, "upper_mark_eV": -0.8}, "Ac 5f": {"electrons_per_atom": 0.5, "centre_eV": -3.03, "lower_mark_eV": -11.4, "upper_mark_eV": -0.4}, "Sb 5s": {"electrons_per_atom": 1.3, "centre_eV": -9.88, "lower_mark_eV": -14.1, "upper_mark_eV": -6.9}, "Sb 5p": {"electrons_per_atom": 2.4, "centre_eV": null, "lower_mark_eV": null, "upper_mark_eV": -3.0}, "S 3p": {"electrons_per_atom": 4.7, "centre_eV": -1.63, "lower_mark_eV": -4.2, "upper_mark_eV": -0.3}}, "shares_within_0.3_eV_of_the_valence_band_top_percent": {"S 3p": 92, "Ac 6d": 3, "Ac 5f": 2, "the rest": 3}, "shares_within_0.3_eV_of_the_conduction_band_bottom_percent": {"S 3p": 53, "Sb 5s": 28, "Ac 6d": 8, "Ac 5f": 3, "the rest": 7}, "shares_of_the_highest_filled_state_percent": {"S 3p": 94, "Ac 6d": 1, "Ac 5f": 1, "Sb 5p": 1, "the rest": 2}, "shares_of_the_lowest_empty_state_percent": {"S 3p": 50, "Sb 5s": 30, "Ac 6d": 10, "Ac 5f": 3, "the rest": 6}}, "structure": {"cell": {"a": 6.703, "b": 7.329, "c": 11.704, "beta": 124.41}, "sites": [["Li", "2a", 0, 0, 0], ["Ac", "4e", 0.2213, 0.0927, 0.751], ["Sb", "2d", 0.5, 0, 0.5], ["S", "4e", 0.1446, 0.1817, 0.4525], ["S", "4e", 0.2712, 0.7009, 0.4545], ["S", "4e", 0.3468, 0.0141, 0.251]], "relaxed_in": "r²SCAN", "starting_structure": "a calculated one from the Alexandria database"}, "ground_state": {"method": "r²SCAN", "program": "our DFT code", "energy_above_hull_meV_per_atom": 31, "magnetic_order": "none"}, "notes_on_the_results": {"notes": ["Part of Ac 6d lies far down, among the s bands, which pull its lower mark down to −11.9 eV, and can pull its centre too, which comes out at −3.69 eV, so neither is given as a value.", "Part of Sb 5p lies far down, among the s bands, which pull its lower mark down to −12.1 eV, and can pull its centre too, which comes out at −5.96 eV, so neither is given as a value."]}, "run_times": {"this_property": ["Our DFT code, r²SCAN single point with density of states (20 atoms, 48 k-points, 432-point k-mesh for the density of states): 2.8 min on 16 vCPUs (Intel Xeon)."]}}